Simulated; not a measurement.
{"material": "amorphous SiO₂/largely crystalline HfO₂ with an oxide layer of 75% Pb and 25% Sm", "family": "dipole layers between amorphous silica and largely crystalline hafnia", "design": {"dopant": "Pb", "codopant": "Sm", "share": 25}, "added_cations_1e14_per_cm2": {"Pb": 5.44, "Sm": 1.81}, "method": "Learned potentials made this structure. NEP89 quenched the two films, and PET-MAD relaxed them, and then, with every mass set to 25 u, melted the middle of the stack at 5000 K, held it at 3200 K for 4.5 ps, cooled it to 1400 K in 9 ps and then to 100 K, and relaxed it. r²SCAN in our DFT code at 500 eV (PAW, Γ point, dipole correction) then relaxed it for up to 12 steps, towards 0.12 eV/Å. Atoms tagged 0 stayed where the potentials put them, and those tagged 2 moved as one body. The undoped stacks' and crystalline oxides' values were calculated beforehand in our DFT code, with the same PAW files. A threshold shift is the vacuum step of a blank, which is the same stack with a layer of HfO₂, less this stack's. The learned potential is poor for open 4f shells, so it melted Y in place of Sm, and only the DFT relaxation tells the two apart. There Sm is trivalent, with its 4f electrons held in the core, so their levels are left out of the gap.", "check_against_measurements": "This method missed its check: for six elements, differences between mean shifts were 0.32 V off, where 0.25 was allowed and predicting no change gives 0.44. That supports a large change's direction, and not its size. The other quantities are unchecked. No measured shift was compared for Pb. No measured shift was compared for Sm.", "limits": "There is no silicon channel, gate metal or fixed charge, and the layer was put at the interface by hand. The potentials have no explicit long-range electrostatics. PET-MAD's energies favour large dipoles more than r²SCAN's do, so it probably exaggerates differences between layers. The slab's free faces can set its gap. The melt's height is fixed by an assumed volume for each oxide, which the added thickness mostly repeats.", "note": "This is one small glass. Its step scatters from glass to glass by 0.6 to 1.2 V, depending on the layer, so only the mean of many is a prediction. A state's shares are as our DFT code divides it among the atoms, and another division would give other shares.", "caution": "Some of these results are doubtful; see the notes after them.", "zero_of_the_shifts": "The blank only adds HfO₂ to HfO₂, which should shift nothing, yet its vacuum step lies 0.26 ± 0.05 V from that of the stack with no layer, for an unknown cause. So the zero of these shifts is unsure by about that much, and those from the blank were mostly more negative than the measured ones.", "threshold_shift_of_all_cells_V": {"mean": -0.701, "standard_error": 0.072, "cells": 126, "mean_from_the_stack_with_no_layer": -0.436}, "r2SCAN": {"vacuum_step_hafnia_less_silica_eV": -1.05, "slab_gap_eV": 3.38, "highest_filled_state_shares": {"O": 0.73, "Si": 0.01, "Hf": 0.02, "Sm": 0.0, "Pb": 0.24}, "lowest_empty_state_shares": {"O": 0.41, "Si": 0.01, "Hf": 0.03, "Sm": 0.01, "Pb": 0.54}, "threshold_shift_V": 0.502, "largest_force_left_eV_per_angstrom": 0.093, "dopants": {"Pb": {"effective_coordination_number": 3.19, "oxygen_bond_angstrom": 2.325, "share_of_its_oxygens_on_Si": 0.56, "share_of_its_oxygens_on_Hf": 0.38}, "Sm": {"effective_coordination_number": 6.18, "oxygen_bond_angstrom": 2.378, "share_of_its_oxygens_on_Si": 0.64, "share_of_its_oxygens_on_Hf": 0.55}}, "Si_O_Si_bridges": 40, "oxygens_on_one_Si": 16, "O_O_bonds": 0}, "structure_from_the_learned_potentials": {"cell_angstrom": [10.5, 10.5, 30.0], "elements": "O O Si Si O O O O O Si O O O Si Si Si O O Si O Si O O Si O Si O Si O O O O O O O Si Si O Si O Si Si Si O O O Si Si O Si O O O O Si O O Si O O O O O O Si O O O O O Si O Hf O O O O Hf Hf Hf O O O O O Hf O Hf O Hf O O O O Hf Hf O O Hf O O O Hf Hf Hf O O O O Hf O O Hf O O Hf Hf O O O O O O O O Hf O Hf O O O O Hf O O O Hf Hf O Hf O O Hf O O Sm Pb O Pb O Pb O O Sm O O Pb Pb O O Pb", "tags": "01011100010100111110101100111011011000000010000101000001101110110101001122121222111121212111222212121112122211222112112212211112111212212221121211111111111111111", "positions_angstrom": [[4.548, 9.423, 6.499], [9.82, 3.524, 9.572], [1.286, 8.733, 9.108], [0.388, 2.378, 9.98], [7.604, 10.282, 16.886], [3.936, 2.186, 11.223], [8.358, 1.677, 8.669], [8.595, 7.397, 7.962], [8.01, 4.345, 7.774], [4.891, 5.578, 10.266], [7.079, 8.586, 6.009], [10.291, 1.187, 10.918], [4.397, 6.359, 8.886], [4.321, 5.8, 7.389], [3.92, 7.122, 15.311], [3.837, 5.013, 12.997], [8.974, 9.051, 10.033], [8.048, 5.529, 12.91], [7.577, 6.589, 11.752], [0.946, 1.65, 8.651], [9.313, 7.602, 9.441], [2.76, 8.645, 8.42], [5.967, 1.442, 9.914], [5.179, 1.569, 17.57], [8.089, 6.135, 5.783], [7.242, 4.876, 6.43], [4.369, 2.752, 18.348], [4.68, 2.47, 9.825], [3.271, 6.056, 14.146], [6.336, 0.711, 5.527], [0.167, 4.659, 15.009], [1.53, 3.127, 10.838], [6.229, 2.314, 7.567], [5.529, 6.81, 15.278], [2.713, 3.726, 13.036], [0.662, 1.818, 7.04], [0.393, 9.435, 6.433], [3.767, 2.085, 8.501], [6.037, 2.273, 5.969], [2.039, 2.406, 6.464], [8.977, 3.139, 8.238], [6.831, 1.205, 8.567], [0.034, 8.922, 14.014], [0.237, 0.528, 6.134], [6.647, 10.227, 7.946], [4.456, 2.57, 5.828], [3.451, 2.866, 7.084], [0.815, 0.09, 11.571], [1.895, 8.942, 5.992], [2.54, 2.489, 11.949], [9.952, 2.892, 6.955], [6.951, 3.549, 5.457], [3.434, 4.455, 7.366], [9.718, 8.455, 5.84], [8.378, 7.651, 6.375], [5.14, 4.024, 9.808], [1.914, 1.03, 12.354], [3.227, 8.516, 6.846], [10.369, 9.729, 12.57], [7.394, 8.005, 12.572], [1.08, 9.803, 14.865], [3.613, 6.975, 6.519], [6.647, 0.002, 14.496], [3.76, 5.599, 11.463], [6.135, 9.835, 6.449], [8.76, 6.552, 10.591], [0.512, 7.299, 9.285], [6.225, 6.222, 10.9], [0.296, 9.447, 8.046], [5.799, 5.492, 6.823], [7.248, 0.904, 15.686], [1.482, 9.608, 10.477], [1.554, 0.046, 23.013], [5.389, 8.801, 22.534], [9.223, 7.052, 20.42], [0.186, 0.05, 24.486], [1.467, 5.159, 18.746], [9.391, 1.796, 24.113], [1.553, 7.046, 23.012], [9.391, 8.795, 24.116], [4.129, 0.291, 20.27], [9.471, 3.497, 20.14], [1.599, 0.092, 17.224], [4.17, 0.309, 17.371], [5.434, 7.049, 24.492], [8.033, 7.092, 18.598], [8.246, 0.046, 24.541], [5.553, 5.199, 20.418], [2.666, 1.796, 22.729], [10.478, 5.337, 20.27], [8.124, 7.091, 16.586], [9.325, 0.001, 20.647], [0.186, 7.049, 24.486], [8.246, 3.547, 24.54], [4.138, 8.795, 24.117], [6.802, 7.047, 23.018], [6.363, 1.345, 18.719], [0.138, 5.302, 22.529], [2.535, 10.328, 19.041], [7.914, 1.797, 22.73], [4.104, 3.472, 20.846], [1.36, 10.407, 20.757], [2.851, 10.427, 15.688], [1.553, 3.547, 23.012], [5.36, 8.945, 20.425], [8.245, 7.046, 24.543], [5.434, 0.048, 24.49], [7.915, 5.298, 22.729], [3.127, 6.81, 16.733], [5.342, 1.901, 20.483], [7.916, 8.796, 22.73], [5.434, 3.548, 24.492], [4.138, 5.296, 24.118], [1.773, 1.872, 19.138], [9.479, 5.581, 18.396], [4.139, 1.795, 24.119], [7.95, 10.435, 19.107], [6.143, 7.08, 20.944], [0.139, 8.801, 22.529], [5.388, 5.301, 22.535], [1.34, 6.966, 20.784], [0.186, 3.548, 24.484], [2.993, 3.547, 24.54], [9.276, 8.931, 18.562], [2.781, 1.706, 15.001], [0.016, 1.739, 20.282], [6.656, 3.491, 20.845], [6.803, 0.046, 23.018], [6.629, 0.093, 20.886], [1.338, 3.663, 20.917], [3.798, 8.474, 19.281], [2.994, 0.046, 24.541], [2.58, 6.954, 18.694], [0.138, 1.801, 22.527], [2.667, 8.797, 22.726], [1.336, 8.594, 18.81], [9.39, 5.296, 24.114], [6.802, 3.547, 23.018], [5.387, 1.802, 22.534], [2.736, 3.667, 19.437], [0.334, 7.368, 13.826], [2.993, 7.046, 24.539], [10.459, 8.715, 20.348], [2.666, 5.297, 22.728], [3.76, 8.705, 15.007], [7.103, 8.458, 15.074], [10.461, 5.371, 12.862], [6.782, 5.515, 18.868], [8.207, 3.643, 18.262], [9.459, 1.295, 18.494], [2.171, 3.711, 15.623], [9.197, 9.131, 14.888], [3.886, 5.573, 19.4], [9.934, 0.108, 16.546], [6.033, 1.935, 16.236], [8.67, 1.635, 15.506], [7.942, 10.021, 11.693], [6.814, 4.828, 14.787], [6.724, 8.739, 18.99], [5.257, 4.425, 13.355], [10.432, 6.516, 16.302]]}, "structure_after_r2SCAN": {"cell_angstrom": [10.5, 10.5, 30.0], "elements": "O O Si Si O O O O O Si O O O Si Si Si O O Si O Si O O Si O Si O Si O O O O O O O Si Si O Si O Si Si Si O O O Si Si O Si O O O O Si O O Si O O O O O O Si O O O O O Si O Hf O O O O Hf Hf Hf O O O O O Hf O Hf O Hf O O O O Hf Hf O O Hf O O O Hf Hf Hf O O O O Hf O O Hf O O Hf Hf O O O O O O O O Hf O Hf O O O O Hf O O O Hf Hf O Hf O O Hf O O Sm Pb O Pb O Pb O O Sm O O Pb Pb O O Pb", "tags": "01011100010100111110101100111011011000000010000101000001101110110101001122121222111121212111222212121112122211222112112212211112111212212221121211111111111111111", "positions_angstrom": [[4.548, 9.423, 6.499], [9.819, 3.51, 9.576], [1.286, 8.733, 9.108], [0.361, 2.338, 9.979], [7.905, 9.782, 16.525], [3.933, 2.064, 11.182], [8.358, 1.677, 8.669], [8.595, 7.397, 7.962], [8.01, 4.345, 7.774], [4.892, 5.513, 10.218], [7.079, 8.586, 6.009], [10.232, 1.154, 10.902], [4.397, 6.359, 8.886], [4.321, 5.8, 7.389], [4.224, 6.722, 15.167], [3.905, 4.786, 12.863], [9.007, 8.978, 10.07], [8.053, 5.372, 12.801], [7.608, 6.449, 11.654], [0.946, 1.65, 8.651], [9.331, 7.558, 9.438], [2.76, 8.645, 8.42], [5.975, 1.418, 9.91], [5.563, 1.062, 17.193], [8.089, 6.135, 5.783], [7.242, 4.876, 6.43], [4.73, 2.238, 17.948], [4.687, 2.427, 9.811], [3.428, 5.812, 14.028], [6.336, 0.711, 5.527], [0.287, 4.319, 14.773], [1.55, 3.042, 10.804], [6.229, 2.314, 7.567], [5.768, 6.21, 15.178], [2.73, 3.558, 12.99], [0.662, 1.818, 7.04], [0.393, 9.435, 6.433], [3.767, 2.085, 8.501], [6.037, 2.273, 5.969], [2.039, 2.406, 6.464], [8.977, 3.139, 8.238], [6.831, 1.205, 8.567], [0.302, 8.457, 13.624], [0.237, 0.528, 6.134], [6.647, 10.227, 7.946], [4.456, 2.57, 5.828], [3.451, 2.866, 7.084], [0.736, 0.033, 11.542], [1.895, 8.942, 5.992], [2.535, 2.343, 11.895], [9.952, 2.892, 6.955], [6.951, 3.549, 5.457], [3.434, 4.455, 7.366], [9.718, 8.455, 5.84], [8.378, 7.651, 6.375], [5.16, 3.968, 9.758], [1.851, 0.944, 12.332], [3.227, 8.516, 6.846], [10.335, 9.634, 12.531], [7.432, 7.846, 12.473], [1.494, 9.211, 14.448], [3.613, 6.975, 6.519], [7.131, -0.35, 14.094], [3.743, 5.458, 11.38], [6.135, 9.835, 6.449], [8.776, 6.421, 10.496], [0.512, 7.299, 9.285], [6.223, 6.146, 10.843], [0.296, 9.447, 8.046], [5.799, 5.492, 6.823], [7.681, 0.468, 15.36], [1.487, 9.613, 10.456], [1.97, -0.56, 22.635], [5.805, 8.194, 22.156], [9.586, 6.469, 20.126], [0.602, -0.556, 24.108], [1.811, 4.562, 18.392], [9.807, 1.19, 23.735], [1.969, 6.44, 22.634], [9.807, 8.189, 23.738], [4.532, -0.288, 19.893], [9.845, 2.928, 19.746], [2.035, -0.505, 16.873], [4.582, -0.207, 16.977], [5.85, 6.443, 24.114], [8.275, 6.495, 18.396], [8.662, -0.56, 24.163], [5.924, 4.582, 20.045], [3.082, 1.19, 22.351], [10.834, 4.736, 19.914], [8.344, 6.519, 16.386], [9.691, -0.572, 20.311], [0.602, 6.443, 24.108], [8.662, 2.941, 24.162], [4.554, 8.189, 23.739], [7.218, 6.44, 22.64], [6.737, 0.823, 18.352], [0.555, 4.696, 22.15], [2.919, 9.745, 18.702], [8.33, 1.191, 22.352], [4.477, 2.874, 20.472], [1.742, 9.838, 20.408], [3.205, 9.983, 15.312], [1.97, 2.94, 22.634], [5.728, 8.369, 20.065], [8.661, 6.44, 24.164], [5.85, -0.558, 24.112], [8.331, 4.691, 22.351], [3.384, 6.455, 16.537], [5.725, 1.327, 20.124], [8.332, 8.19, 22.352], [5.85, 2.942, 24.114], [4.554, 4.69, 23.74], [2.145, 1.281, 18.77], [9.84, 5.086, 18.066], [4.555, 1.189, 23.741], [8.296, 9.882, 18.764], [6.625, 6.477, 20.494], [0.555, 8.195, 22.151], [5.804, 4.695, 22.156], [1.73, 6.369, 20.411], [0.602, 2.942, 24.106], [3.409, 2.941, 24.162], [9.578, 8.352, 18.24], [3.079, 1.316, 14.781], [0.408, 1.17, 19.932], [7.04, 2.889, 20.49], [7.219, -0.561, 22.64], [7.017, -0.499, 20.512], [1.719, 3.055, 20.544], [4.114, 7.897, 19.033], [3.41, -0.56, 24.162], [2.877, 6.391, 18.484], [0.555, 1.195, 22.149], [3.083, 8.191, 22.348], [1.648, 8.062, 18.478], [9.806, 4.69, 23.736], [7.218, 2.941, 22.64], [5.803, 1.196, 22.156], [3.111, 3.091, 19.055], [0.622, 7.038, 13.01], [3.409, 6.44, 24.161], [10.791, 8.156, 20.005], [3.082, 4.691, 22.35], [4.347, 8.304, 14.822], [7.288, 7.982, 14.889], [10.451, 4.978, 12.587], [7.142, 4.812, 18.482], [8.666, 3.075, 17.766], [9.814, 0.728, 18.18], [2.26, 3.313, 15.402], [9.588, 8.384, 14.704], [4.24, 4.998, 19.072], [10.346, -0.544, 16.266], [6.446, 1.475, 15.886], [9.133, 1.14, 15.252], [7.807, 9.946, 11.686], [6.916, 4.321, 14.537], [7.017, 8.209, 18.573], [5.309, 4.108, 13.094], [10.618, 6.149, 16.074]]}, "notes_on_the_results": {"known_limit": "Where our DFT code holds a lanthanide's 4f shell in the core, it uses pslibrary's PAW files with an added f projector. That projector was set by agreement with VASP, so a repeat in VASP isn't wholly independent. "}, "run_times": ["melt and quench of 2 cells with the learned potential PET-MAD, 64 runs (161 atoms): 2,015 to 6,331 s each on 4 vCPUs (AMD EPYC, Intel Xeon).", "r²SCAN relaxation in our DFT code, 127 runs (161 atoms): 126 to 974 s each on 16 vCPUs (AMD EPYC, Intel Xeon).", "HSE06 single point in our DFT code, 4 runs (161 atoms): 677 to 1,255 s each on 16 vCPUs (AMD EPYC, Intel Xeon)."]}